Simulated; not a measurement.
{"material": "amorphous SiO₂/largely crystalline HfO₂ with an oxide layer of 75% Ba and 25% Po", "family": "dipole layers between amorphous silica and largely crystalline hafnia", "design": {"dopant": "Ba", "codopant": "Po", "share": 25}, "added_cations_1e14_per_cm2": {"Ba": 5.44, "Po": 1.81}, "method": "Learned potentials made this structure. NEP89 quenched the two films, and PET-MAD relaxed them, and then, with every mass set to 25 u, melted the middle of the stack at 5000 K, held it at 3200 K for 4.5 ps, cooled it to 1400 K in 9 ps and then to 100 K, and relaxed it. r²SCAN at 500 eV (PAW, Γ point, dipole correction) then relaxed it for up to 12 steps, towards 0.12 eV/Å. Atoms tagged 0 stayed where the potentials put them, and those tagged 2 moved as one body. The undoped stacks' and crystalline oxides' values were calculated beforehand in the DFT code, with the same PAW files. A threshold shift is the vacuum step of a blank, which is the same stack with a layer of HfO₂, less this stack's.", "check_against_measurements": "This method missed its check: for six elements, differences between mean shifts were 0.32 V off, where 0.25 was allowed and predicting no change gives 0.44. That supports a large change's direction, and not its size. The other quantities are unchecked. No measured shift was compared for Ba. No measured shift was compared for Po.", "limits": "There is no silicon channel, gate metal or fixed charge, and the layer was put at the interface by hand. The potentials have no explicit long-range electrostatics. PET-MAD's energies favour large dipoles more than r²SCAN's do, so it probably exaggerates differences between layers. The slab's free faces can set its gap. The melt's height is fixed by an assumed volume for each oxide, which the added thickness mostly repeats.", "note": "This is one small glass. Its step scatters from glass to glass by 0.6 to 1.2 V, depending on the layer, so only the mean of many is a prediction. A state's shares are as the DFT code divides it among the atoms, and another division would give other shares.", "zero_of_the_shifts": "The blank only adds HfO₂ to HfO₂, which should shift nothing, yet its vacuum step lies 0.26 ± 0.05 V from that of the stack with no layer, for an unknown cause. So the zero of these shifts is unsure by about that much, and those from the blank were mostly more negative than the measured ones.", "threshold_shift_of_all_cells_V": {"mean": -1.208, "standard_error": 0.083, "cells": 128, "mean_from_the_stack_with_no_layer": -0.944}, "r2SCAN": {"vacuum_step_hafnia_less_silica_eV": -1.547, "slab_gap_eV": 2.949, "highest_filled_state_shares": {"Si": 0.04, "O": 0.95, "Hf": 0.0, "Ba": 0.02, "Po": 0.0}, "lowest_empty_state_shares": {"Si": 0.04, "O": 0.51, "Hf": 0.0, "Ba": 0.02, "Po": 0.43}, "threshold_shift_V": -0.286, "largest_force_left_eV_per_angstrom": 0.124, "dopants": {"Ba": {"effective_coordination_number": 5.73, "oxygen_bond_angstrom": 2.752, "share_of_its_oxygens_on_Si": 0.77, "share_of_its_oxygens_on_Hf": 0.4}, "Po": {"effective_coordination_number": 4.23, "oxygen_bond_angstrom": 2.138, "share_of_its_oxygens_on_Si": 0.78, "share_of_its_oxygens_on_Hf": 0.33}}, "Si_O_Si_bridges": 36, "oxygens_on_one_Si": 24, "O_O_bonds": 0}, "structure_from_the_learned_potentials": {"cell_angstrom": [10.5, 10.5, 30.0], "elements": "Si O O O O Si O Si O O O O O O O O Si O O O O Si Si O Si Si Si Si O O O O O O O O O Si O O O Si Si O O O Si O Si Si Si Si O O Si O O O O O O O Si Si O O Si Si O Si O O Hf O O O Hf O O Hf O Hf Hf Hf O O O Hf Hf Hf O O O O O O O O O O O Hf O Hf Hf O O O Hf Hf O Hf O Hf O O O O O Hf Hf O O O O O Hf O O O O Hf Hf O Hf O O O O O O O Hf Hf Ba O Ba Ba O Ba Po O Ba O O O O O O Ba O Po", "tags": "111110011001101000000000011101110111111111001001100110110110101100000001212111111121211212121212122122221121111111212222212221112212211122221222111111111111111111", "positions_angstrom": [[3.876, 1.043, 11.793], [5.171, 0.323, 16.53], [6.35, 8.17, 16.013], [4.008, 0.138, 10.425], [1.727, 5.588, 14.912], [8.188, 0.898, 6.939], [1.486, 5.811, 5.29], [4.959, 3.065, 12.499], [8.961, 9.173, 10.34], [5.612, 6.841, 7.287], [10.018, 4.666, 8.55], [8.31, 4.743, 11.465], [2.874, 7.175, 11.892], [2.063, 1.444, 7.91], [10.27, 9.537, 12.518], [3.98, 1.221, 5.962], [5.26, 0.381, 6.532], [0.76, 6.857, 7.606], [5.217, 0.581, 8.133], [10.128, 4.132, 6.043], [8.543, 2.496, 7.266], [6.962, 6.324, 8.086], [1.515, 7.2, 6.2], [6.756, 0.891, 6.127], [4.861, 9.972, 9.241], [1.607, 6.49, 11.278], [9.328, 10.372, 13.651], [6.502, 0.839, 17.25], [9.312, 0.175, 5.965], [0.938, 5.397, 12.369], [6.755, 6.592, 11.876], [1.64, 5.658, 9.87], [3.102, 7.544, 6.413], [1.098, 10.09, 10.192], [4.927, 3.53, 14.025], [1.84, 3.081, 17.164], [6.278, 9.406, 9.898], [1.971, 6.217, 20.191], [10.476, 1.743, 9.365], [7.675, 10.211, 17.255], [6.558, 5.503, 9.438], [9.492, 7.27, 17.345], [1.259, 4.335, 6.004], [4.125, 8.691, 8.548], [0.387, 7.581, 10.998], [7.865, 5.227, 7.22], [2.407, 1.551, 6.28], [8.048, 9.3, 14.033], [7.735, 8.213, 15.221], [0.943, 5.465, 8.427], [9.067, 4.085, 7.299], [7.781, 9.17, 9.243], [7.153, 2.344, 17.116], [0.387, 9.993, 7.83], [10.485, 9.166, 10.938], [5.421, 1.464, 12.302], [1.448, 0.438, 5.584], [7.599, 6.736, 14.42], [9.145, 8.18, 16.05], [7.754, 7.709, 8.518], [8.822, 1.248, 13.107], [8.077, 10.421, 8.284], [6.767, 5.204, 11.009], [0.799, 4.695, 13.893], [0.643, 8.482, 5.647], [5.111, 9.277, 6.208], [0.287, 9.986, 6.206], [4.492, 8.036, 7.091], [2.027, 2.975, 5.546], [0.948, 0.635, 8.831], [1.867, 4.512, 7.507], [6.093, 2.678, 20.731], [8.516, 9.7, 23.171], [8.966, 4.26, 19.088], [4.635, 9.693, 24.657], [8.813, 6.227, 20.946], [10.321, 0.967, 20.526], [1.086, 0.908, 18.841], [8.263, 6.227, 17.479], [4.424, 8.727, 16.601], [0.477, 6.725, 17.072], [5.132, 8.097, 20.525], [0.681, 0.938, 24.268], [2.45, 9.724, 19.084], [7.401, 0.951, 22.888], [0.766, 6.229, 21.281], [0.928, 9.726, 20.685], [5.933, 0.946, 24.282], [7.549, 6.038, 19.388], [3.273, 6.184, 23.177], [3.622, 9.696, 21.027], [1.826, 9.686, 24.696], [6.292, 0.887, 18.941], [4.635, 6.187, 24.659], [1.414, 4.912, 19.368], [1.828, 6.183, 24.696], [9.433, 8.176, 18.768], [7.081, 6.199, 24.71], [1.83, 2.684, 24.695], [3.842, 8.822, 14.793], [4.685, 4.443, 22.694], [0.684, 7.936, 24.272], [4.682, 0.941, 22.696], [0.682, 4.436, 24.271], [2.353, 2.654, 19.112], [3.899, 6.57, 16.624], [4.638, 2.695, 24.651], [8.889, 1.066, 19.138], [7.574, 2.728, 19.334], [10.356, 8.056, 20.649], [3.086, 0.182, 12.853], [4.894, 0.939, 20.598], [3.596, 0.997, 19.058], [10.197, 4.397, 20.642], [9.928, 0.95, 22.684], [3.55, 2.699, 21.027], [9.933, 7.944, 22.689], [4.686, 7.935, 22.699], [9.886, 9.699, 24.642], [5.932, 4.446, 24.284], [8.519, 6.199, 23.177], [4.25, 8.583, 18.808], [7.404, 7.947, 22.891], [7.081, 2.697, 24.704], [7.078, 9.697, 24.701], [6.419, 4.435, 18.918], [4.888, 4.361, 20.44], [1.693, 7.646, 19.479], [2.155, 0.936, 22.88], [9.887, 6.194, 24.65], [8.818, 2.726, 21.082], [8.517, 2.7, 23.173], [3.271, 9.687, 23.178], [6.214, 9.791, 20.805], [7.694, 9.728, 19.283], [6.799, 7.929, 19.184], [9.93, 4.448, 22.688], [2.159, 7.934, 22.887], [7.403, 4.453, 22.893], [2.155, 4.435, 22.882], [0.859, 2.732, 20.596], [9.889, 2.696, 24.644], [5.934, 7.943, 24.286], [3.271, 2.687, 23.173], [1.429, 8.431, 14.616], [1.073, 3.148, 13.998], [10.186, 2.676, 11.568], [9.942, 1.704, 16.558], [10.355, 10.458, 14.898], [4.89, 8.506, 12.554], [8.784, 6.392, 12.744], [3.806, 4.094, 18.794], [3.147, 1.585, 15.036], [5.727, 4.091, 11.492], [2.519, 9.482, 17.109], [8.905, 9.617, 20.97], [3.46, 2.66, 11.791], [3.418, 6.119, 20.896], [5.916, 6.158, 20.705], [6.134, 4.98, 16.007], [9.665, 5.016, 14.09], [2.198, 5.398, 16.973]]}, "structure_after_r2SCAN": {"cell_angstrom": [10.5, 10.5, 30.0], "elements": "Si O O O O Si O Si O O O O O O O O Si O O O O Si Si O Si Si Si Si O O O O O O O O O Si O O O Si Si O O O Si O Si Si Si Si O O Si O O O O O O O Si Si O O Si Si O Si O O Hf O O O Hf O O Hf O Hf Hf Hf O O O Hf Hf Hf O O O O O O O O O O O Hf O Hf Hf O O O Hf Hf O Hf O Hf O O O O O Hf Hf O O O O O Hf O O O O Hf Hf O Hf O O O O O O O Hf Hf Ba O Ba Ba O Ba Po O Ba O O O O O O Ba O Po", "tags": "111110011001101000000000011101110111111111001001100110110110101100000001212111111121211212121212122122221121111111212222212221112212211122221222111111111111111111", "positions_angstrom": [[3.704, 1.15, 11.728], [5.258, 0.804, 16.307], [6.391, 8.645, 15.824], [4.039, 0.142, 10.453], [1.843, 5.966, 14.744], [8.188, 0.898, 6.939], [1.486, 5.811, 5.29], [4.928, 3.122, 12.424], [8.988, 9.107, 10.315], [5.612, 6.841, 7.287], [10.018, 4.666, 8.55], [8.416, 4.96, 11.429], [3.042, 7.274, 11.721], [2.063, 1.444, 7.91], [10.215, 9.739, 12.439], [3.98, 1.221, 5.962], [5.26, 0.381, 6.532], [0.76, 6.857, 7.606], [5.217, 0.581, 8.133], [10.128, 4.132, 6.043], [8.543, 2.496, 7.266], [6.962, 6.324, 8.086], [1.515, 7.2, 6.2], [6.756, 0.891, 6.127], [4.861, 9.972, 9.241], [1.724, 6.587, 11.239], [9.301, 10.76, 13.446], [6.6, 1.344, 16.979], [9.312, 0.175, 5.965], [1.128, 5.447, 12.274], [6.634, 6.592, 11.843], [1.644, 5.741, 9.839], [3.102, 7.544, 6.413], [1.153, 10.091, 10.146], [4.804, 3.736, 13.887], [1.984, 3.687, 16.944], [6.29, 9.409, 9.895], [2.096, 6.766, 19.94], [10.461, 1.729, 9.359], [7.778, 10.722, 16.996], [6.569, 5.494, 9.425], [9.535, 7.71, 17.065], [1.259, 4.335, 6.004], [4.125, 8.691, 8.548], [0.474, 7.688, 11.143], [7.865, 5.227, 7.22], [2.407, 1.551, 6.28], [7.988, 9.759, 13.832], [7.753, 8.653, 15.003], [0.943, 5.465, 8.427], [9.067, 4.085, 7.299], [7.79, 9.17, 9.231], [7.243, 2.855, 16.831], [0.387, 9.993, 7.83], [10.512, 9.248, 10.921], [5.185, 1.454, 12.481], [1.448, 0.438, 5.584], [7.561, 7.188, 14.206], [9.197, 8.619, 15.77], [7.754, 7.709, 8.518], [8.835, 1.583, 12.754], [8.077, 10.421, 8.284], [6.818, 5.205, 10.995], [0.809, 5.068, 13.841], [0.643, 8.482, 5.647], [5.111, 9.277, 6.208], [0.287, 9.986, 6.206], [4.492, 8.036, 7.091], [2.027, 2.975, 5.546], [0.948, 0.635, 8.831], [1.867, 4.512, 7.507], [6.232, 3.207, 20.461], [8.665, 10.253, 22.896], [9.1, 4.81, 18.822], [4.784, 10.246, 24.383], [8.951, 6.781, 20.676], [10.435, 1.508, 20.244], [1.208, 1.483, 18.573], [8.277, 6.701, 17.184], [4.491, 9.151, 16.377], [0.499, 7.114, 16.822], [5.25, 8.635, 20.262], [0.83, 1.492, 23.993], [2.551, 10.279, 18.83], [7.55, 1.504, 22.613], [0.904, 6.777, 21.037], [1.035, 10.259, 20.381], [6.082, 1.499, 24.007], [7.665, 6.588, 19.13], [3.422, 6.738, 22.902], [3.749, 10.245, 20.76], [1.975, 10.24, 24.421], [6.408, 1.418, 18.671], [4.784, 6.741, 24.384], [1.567, 5.434, 19.14], [1.976, 6.737, 24.421], [9.502, 8.616, 18.489], [7.229, 6.753, 24.435], [1.979, 3.238, 24.42], [3.873, 9.361, 14.583], [4.834, 4.997, 22.419], [0.832, 8.49, 23.998], [4.83, 1.494, 22.421], [0.831, 4.99, 23.997], [2.483, 3.196, 18.89], [4.004, 7.059, 16.373], [4.787, 3.249, 24.376], [9.004, 1.601, 18.865], [7.702, 3.261, 19.062], [10.46, 8.577, 20.364], [2.632, 0.498, 12.676], [5.027, 1.474, 20.324], [3.719, 1.539, 18.792], [10.332, 4.942, 20.375], [10.077, 1.504, 22.41], [3.685, 3.254, 20.751], [10.082, 8.498, 22.414], [4.834, 8.489, 22.424], [10.034, 10.253, 24.368], [6.081, 5.0, 24.009], [8.667, 6.753, 22.902], [4.329, 9.099, 18.561], [7.552, 8.501, 22.616], [7.23, 3.251, 24.429], [7.227, 10.251, 24.426], [6.55, 4.968, 18.658], [5.031, 4.898, 20.166], [1.788, 8.166, 19.191], [2.303, 1.49, 22.605], [10.036, 6.748, 24.375], [8.952, 3.274, 20.801], [8.665, 3.254, 22.898], [3.42, 10.24, 22.904], [6.337, 10.334, 20.538], [7.802, 10.26, 19.012], [6.888, 8.467, 18.923], [10.079, 5.001, 22.413], [2.308, 8.488, 22.612], [7.552, 5.006, 22.618], [2.304, 4.989, 22.607], [0.985, 3.27, 20.354], [10.038, 3.249, 24.37], [6.083, 8.497, 24.011], [3.42, 3.241, 22.899], [1.435, 8.904, 14.442], [0.848, 3.518, 14.132], [10.423, 2.96, 11.438], [10.025, 2.312, 16.23], [10.316, 10.929, 14.692], [5.0, 8.656, 12.496], [8.709, 6.741, 12.547], [3.956, 4.635, 18.521], [3.153, 1.806, 14.96], [5.934, 3.95, 11.448], [2.574, 10.004, 16.867], [9.035, 10.153, 20.685], [3.505, 2.8, 11.534], [3.552, 6.681, 20.624], [6.052, 6.692, 20.449], [6.111, 5.338, 15.829], [9.752, 5.673, 13.986], [2.284, 5.879, 16.773]]}, "run_times": ["melt and quench of 2 cells with the learned potential PET-MAD, 64 runs (162 atoms): 1,970 to 12,846 s each on 4 vCPUs (AMD EPYC, Intel Xeon).", "r²SCAN relaxation, 128 runs (162 atoms): 371 to 2,532 s each on 16 vCPUs (AMD EPYC, Intel Xeon).", "HSE06 single point, 4 runs (162 atoms): 584 to 1,464 s each on 16 vCPUs (AMD EPYC, Intel Xeon)."]}